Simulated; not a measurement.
{"step": "Ru(CH3)Cp(CO)2* → RuCp(CO)2* + CH3*", "covered_by": "H*, 16 in the cell, or 10.1 a nm²", "abbreviations": {"Cp": "cyclopentadienyl, C5H5"}, "face": "Ru(0001)", "about": "Part of a network of reactions for the thermal atomic layer deposition of Ru on itself. The slab was cut from the crystal at rev-vdW-DF2's lattice (a = 2.711, c = 4.276 Å), and is 6.4 Å thick, with its lowest 50% of atoms held. In rev-vdW-DF2's tests of this slab with Cl, CO and an adatom, a finer k-mesh than the energies' moved an energy of adsorption by up to 0.01 eV (0.5%), a wider cell (where the site was the same) by 0.01 eV (0.6%), and more held layers by 0.07 eV (3.3%), where the percentages are of those energies' mean size.", "method": "Plane-wave PAW DFT in our DFT code. rev-vdW-DF2 made the structures and vibrations, from starts that learned potentials proposed, and r²SCAN+rVV10, optB88-vdW and RPBE are single points on those structures. optB88-vdW is close kin to rev-vdW-DF2, so their agreement shows little. RPBE has no dispersion, so it binds large fragments too weakly, to the slab and to each other. A star marks what is adsorbed. Energies are electronic, with no zero-point energy unless they say so. PET-MAD ran with D3 dispersion. The slab is Ru100, with its lowest 50 atoms held, in a cell of 1.59 nm² by 25 Å, with a dipole correction. Its k-mesh is 2×2 shifted for structures and 3×3 shifted for energies, which are extrapolated from a Gaussian smearing of 0.2 eV. Each energy had a search for lower electronic states. rev-vdW-DF2's also tested for a magnet, and the other methods have spin only where it found one. In a bond or a structure the slab's atoms are marked (s) and the layer's (l), and z is from the slab's highest atom under the layer alone. Atoms count as bonded within 1.22 times the sum of their covalent radii plus 0.1 Å, and hollows of different stacking aren't told apart. Wavenumbers are with the slab held still, so by the reduced mass the stretch of a bond to one of its atoms is too low, by up to about half where that atom is much the lighter. The layer is held still too, so the stretch of a heavy atom's bond to one of its light atoms can be several times too low. The layer's copies are spectators, and whatever the equation names is added to them. Every structure has that same count, which stay whole on the slab but are arranged anew, and its energy is taken against the layer alone, as its own search arranged it, which needn't be the lowest way. What is added can squeeze the spectators into the rest of a small cell, which can cost more than on a wide face at this coverage. Only a metal atom that is added, bare or in a complex, may bond to spectators, and not if one of its ligands is their like. Any other bond to one counts as another species, and so as another step. Whether such a layer would form, or last at a process's temperature, isn't tested here. Each reactant and product is at its lowest found, in a cell of its own with the whole layer. But Ru(CH3)Cp(CO)2* was sought by landing the free molecule, so a lower form may lie behind a barrier. A path may pass through such a form, and the values still count from the given one.", "the_layer_alone_in_rev-vdW-DF2": {"copies_by_their_bonds": {"H to 3 Ru": 16}}, "search": "The learned potential PET-MAD began 18 scans and 40 guesses with the bonds half made, tried tops in 112 further arrangements of the spectators, and refined the lowest. DFT tried 3 of its lowest paths, and a lower one may exist. Moves between sites, of the spectators too, are taken to be faster than the step.", "known_errors": ["Against 15 barriers of small molecules on Ru, Rh, Ir and NiAl, derived from measurements (three are those of functionals that match molecular beams, one of them RPBE), the mean absolute error was 0.41 eV (46% of the mean size) in rev-vdW-DF2, 0.50 (55%) in r²SCAN+rVV10, 0.35 (39%) in optB88-vdW and 0.16 (18%) in RPBE. On average rev-vdW-DF2 put the 7 from the gas 0.56 eV (77%) too low, the 5 splittings on the surface 0.29 eV (31%) too low and the 3 recombinations 0.28 eV (22%) too high. In rev-vdW-DF2, 29 differences between them of over 0.2 eV (0.87 on average) were 58% off, and 86% had the right sign. So rev-vdW-DF2 missed our pass mark (0.2 eV and 25%, with differences under 50% off and 85% right in sign). RPBE met it. Trends between faces are barely tested. No measured case had a halogen, a precursor or a large ligand, or was on Mo or a silicide.", "In all 26 whole reactions that were checked against tabulated enthalpies (of metal halides, carbonyls and RuO₄), all four methods put the way from the gaseous precursor to the film too far uphill, by a mean 1.6 to 1.9 eV a molecule (47% to 57% of the mean size). Their spread doesn't show this error, and how it's shared among the steps is unknown.", "That check is of clean faces. Among spectators only two values were checked, water's binding among O on Ru and CO's barrier to burning among O on Rh (with 0.44 of a layer, against the measured 0.5), and the mean absolute error was 0.18 eV (20% of the mean size) in rev-vdW-DF2, 0.33 (37%) in r²SCAN+rVV10, 0.18 (21%) in optB88-vdW and 0.27 (30%) in RPBE. These are too few for a pass.", "A lower arrangement may exist. A fragment that is no step's reactant has seldom had such a start.", "Of 161 random states and tops on covered faces, a search twice as long from another seed found one lower by over 0.1 eV for 29 (18%), by 1.12 eV at most, and only a higher one for 25. It found one for 1 of the 2 that had none.", "In 14 random cases with no spin in the narrower cells, VASP's r²SCAN+rVV10 gave the saddles' heights over their two ends within 0.008 eV of this program's on average (1.0% of their mean size), and 0.04 eV at worst."], "outcome": "The top is a saddle that was converged on DFT's forces, with a negative curvature along its mode. DFT relaxations from its two sides gave the structures before and after it. Those could stop at 0.05 eV/Å, so either may be a shelf and no true minimum.", "top_above_the_reactants_eV": {"covered": {"rev-vdW-DF2": 0.53, "r²SCAN+rVV10": 0.54, "optB88-vdW": 0.54, "RPBE": 0.54, "range": "0.01 eV, 2% of their mean size (0.01 eV without RPBE)"}, "clean": {"rev-vdW-DF2": 0.43, "r²SCAN+rVV10": 0.42, "optB88-vdW": 0.44, "RPBE": 0.43}}, "top_above_the_free_molecule_eV": {"covered": {"rev-vdW-DF2": -1.97, "r²SCAN+rVV10": -2.43, "optB88-vdW": -1.8, "RPBE": 0.49, "range": "2.92 eV, 175% of their mean size (0.63 eV without RPBE)", "signs": "differ, but only by RPBE's"}, "clean": {"rev-vdW-DF2": -2.4, "r²SCAN+rVV10": -2.91, "optB88-vdW": -2.2, "RPBE": 0.02}}, "rise_of_the_top_from_the_clean_face_eV": {"rev-vdW-DF2": 0.43, "r²SCAN+rVV10": 0.48, "optB88-vdW": 0.4, "RPBE": 0.48, "range": "0.08 eV, 18% of their mean size (0.08 eV without RPBE)", "signs": "agree"}, "entrance": "PET-MAD pressed the molecule through the layer onto the slab and lifted it off in several ways, and DFT relaxed only the highest point of the lowest one or two, with the height of its centre held and springs that keep its bonds from stretching far, which can raise it. A point whose layer then moved by over 0.8 Å is passed over, so the easiest way in may be lower. It lay 2.0 Å from the slab, and at -0.58 eV against the free molecule in rev-vdW-DF2. So no clear barrier over the gas was seen, but the potential may hide one further in. The layer moved by up to 0.3 Å in that relaxation, so a point further in may lie higher.", "rates": {"about": "By transition-state theory, at kT/h over the highest in free energy of the top and the two sides, with no tunnelling, diffusion or count of equivalent paths. Where two fragments meet, a constant is per site, and is to be multiplied by both coverages. The adsorbate's atoms vibrate harmonically on a rigid slab, with imaginary modes and those under 50 cm⁻¹ raised to that, which understates the entropy of what is loosely bound. They leave out the layer's own vibrations and the entropy of its arrangements. The products apart have no energy here, so no rise to them is counted.", "°C": [200, 300, 400], "forward": {"rev-vdW-DF2_zero_point_change_to_the_top_eV": -0.12, "rev-vdW-DF2_prefactor_over_the_top_at_300_°C_per_s": "8.9e+12", "log10_rate_constant_per_s": {"rev-vdW-DF2": [8.4, 9.3, 9.9], "r²SCAN+rVV10": [8.4, 9.2, 9.8], "optB88-vdW": [8.4, 9.2, 9.8], "RPBE": [8.4, 9.2, 9.8], "range": [0.0, 0.1, 0.1], "range_without_RPBE": [0.0, 0.1, 0.1]}}, "from_the_gas": {"about": "Of an ideal gas that is trapped at every collision, and then either leaves or takes this step, on 15 sites a nm². It assumes a free way to where the path begins, which may be a ready hole in the layer, so the real chance may be orders of magnitude lower.", "collisions_per_site_and_s_at_10_Pa": [5200.0, 4800.0, 4400.0], "log10_chance_per_collision_if_the_way_in_is_free": {"rev-vdW-DF2": [0.0, 0.0, 0.0], "r²SCAN+rVV10": [0.0, 0.0, 0.0], "optB88-vdW": [0.0, 0.0, 0.0], "RPBE": [-11.1, -10.2, -9.6], "range": [11.1, 10.2, 9.6], "range_without_RPBE": [0.0, 0.0, 0.0]}}}, "in_rev-vdW-DF2": {"apart": {"Ru(CH3)Cp(CO)2*": "Ru to 3 Ru; C to 3 Ru (×2); O to 1 Ru (×2)"}, "along_the_path": {"before": {"eV_against_the_top_on_the_structures_mesh": -0.34, "parting_Ru1–C2_Å": 2.2, "bonded": "Ru to 3 Ru; C to 1 Ru; C to 3 Ru; O to 1 Ru"}, "top": {"eV_against_the_top_on_the_structures_mesh": 0.0, "parting_Ru1–C2_Å": 2.49, "bonded": "Ru to 3 Ru; C to 1 Ru (×2); C to 3 Ru; O to 1 Ru"}, "after": {"eV_against_the_top_on_the_structures_mesh": -1.41, "parting_Ru1–C2_Å": 4.76, "bonded": "Ru to 3 Ru; C to 3 Ru; C to 1 Ru (×2)"}}, "at_the_top": {"bonds_to_the_slab_Å": {"Ru1–Ru(s)": [2.7, 2.76, 2.87], "C2–Ru(s)": [2.24], "C16–Ru(s)": [1.96], "C18–Ru(s)": [2.11, 2.12, 2.15], "O19–Ru(s)": [2.16]}, "own_bonds_Å": {"Ru1–C2": 2.49, "C2–H4": 1.17, "Ru1–C6": 2.25, "Ru1–C8": 2.22, "C6–C8": 1.43, "Ru1–C10": 2.22, "C8–C10": 1.43, "Ru1–C12": 2.23, "C10–C12": 1.43, "Ru1–C14": 2.25, "C6–C14": 1.43, "C12–C14": 1.43, "Ru1–C16": 2.13, "C16–O17": 1.2, "Ru1–C18": 2.06, "C18–O19": 1.27}, "bader_charge_e": -0.76, "bader_charges_e": {"Ru1": 0.64, "C2": -0.3, "C6": -0.1, "C8": -0.08, "C10": -0.08, "C12": -0.08, "C14": -0.08, "C16": 0.67, "O17": -1.12, "C18": 0.3, "O19": -1.05}, "work_function_eV": {"the_layer_alone": 5.28, "with_it": 4.44}, "wavenumbers_cm-1": "358i 52 60 68 86 115 145 149 159 182 227 265 299 312 331 335 343 351 381 417 427 459 507 543 565 568 710 804 810 812 831 849 907 915 991 994 1043 1044 1104 1105 1242 1249 1318 1342 1343 1374 1402 1406 1695 2159 2977 3062 3135 3138 3145 3150 3157", "to_the_nearest_spectators_Å": ["H7–H(l) 2.55", "H4–H(l) 2.77", "H3–H(l) 2.88"], "structure_Å": "Ru1 0.00 0.00 2.33; C2 1.76 1.76 2.29; H3 1.20 2.63 2.63; H4 2.70 2.19 1.73; H5 2.25 1.23 3.11; C6 -1.31 -1.47 3.41; H7 -2.03 -2.12 2.92; C8 0.07 -1.78 3.66; H9 0.59 -2.68 3.34; C10 0.66 -0.67 4.34; H11 1.70 -0.60 4.66; C12 -0.35 0.33 4.51; H13 -0.23 1.31 4.97; C14 -1.56 -0.17 3.94; H15 -2.51 0.37 3.88; C16 -1.14 1.73 1.87; O17 -1.53 2.58 2.61; C18 1.68 -0.77 1.40; O19 2.65 -1.29 2.03; Ru(s) 0.27 -1.42 -0.03; Ru(s) -1.07 0.98 0.06; Ru(s) 1.66 0.97 0.19; Ru(s) 3.08 -1.43 -0.08; H(l) -3.74 -2.17 1.03; H(l) 3.02 4.85 1.04; H(l) 0.30 4.87 1.05"}}, "doubts": ["Some of these results are doubtful; see the notes after them."], "notes_on_the_results": {"doubts": ["On PET-MAD 16 of 112 starts of Ru(CH3)Cp(CO)2* on the clean face broke up, so it may split as it lands. Its state is only the lowest that stayed whole."]}, "run_times": ["a search for a fragment's layers with the learned potential PET-MAD (138 atoms): 2,236 s on 16 vCPUs (AMD EPYC).", "anneals by molecular dynamics, and relaxations with a learned potential, and not DFT (116 atoms): 110 s on one shared H100.", "relaxations with a learned potential, and not DFT (116 atoms): 1 s on one shared H100.", "rev-vdW-DF2 relaxation of a slab in our DFT code, 5 runs (116 atoms): 65 to 113 s each on 16 vCPUs (AMD EPYC).", "rev-vdW-DF2 single point on a slab in our DFT code, with a search for lower electronic states, 4 runs (116 to 135 atoms): 39 to 1,435 s each on 16 vCPUs (AMD EPYC, Intel Xeon).", "a search for a fragment's poses with the learned potential PET-MAD (119 atoms): 1,992 s on 16 vCPUs (Intel Xeon).", "a search for a step's saddles with the learned potential PET-MAD, 2 runs (119 to 135 atoms): 2,286 to 2,484 s each on 16 vCPUs (AMD EPYC, Intel Xeon).", "a search for a fragment's poses among spectators with the learned potential PET-MAD (135 atoms): 1,352 s on 16 vCPUs (Intel Xeon).", "rev-vdW-DF2 search for a saddle and its ends in our DFT code, with the learned potential PET-MAD choosing the steps (135 atoms): 3,915 s on 16 vCPUs (Intel Xeon).", "r²SCAN+rVV10 single point on a slab in our DFT code, with a search for lower electronic states, 2 runs (116 to 135 atoms): 365 to 388 s each on 16 vCPUs (AMD EPYC).", "optB88-vdW single point on a slab in our DFT code, with a search for lower electronic states, 2 runs (116 to 135 atoms): 90 to 231 s each on 16 vCPUs (AMD EPYC, Intel Xeon).", "RPBE single point on a slab in our DFT code, with a search for lower electronic states, 2 runs (116 to 135 atoms): 61 to 129 s each on 16 vCPUs (AMD EPYC).", "rev-vdW-DF2 force constants of an adsorbate by finite differences in our DFT code, 4 runs (135 atoms): 1,247 to 4,044 s each on 16 vCPUs (AMD EPYC, Intel Xeon)."]}